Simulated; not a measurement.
{"formula": "MgHgBr2", "space_group": "R-3m", "property": "orbital make-up of the electronic states", "method": {"name": "r²SCAN+rVV10, with Löwdin's projections of the states", "program": "our DFT code", "known_error": "In our tests on 61 crystals, our DFT code and VASP agreed within 0.05 eV on a centre and 1 point on a share nine times in ten, but another choice of orbitals often changes a share by 10 to 60% of itself, and typically moves a centre by 0.1 eV, or by 0.3 for an early metal's d and 0.7 for a metal's p."}, "notes": ["Our DFT code projects the states on free atoms' orbitals, made orthogonal by Löwdin's method, and our own script averages over energy, so counts and shares are approximate.", "A shell's centre is the mean energy of the middle 80% of its filled states, over all its element's atoms, and its marks are the means around their 10% and 90% points. Its count includes its share of the bonds, so a formally empty shell has one too.", "Energies are from the valence-band top, and states are counted down to −17 eV. A shell may have gaps between its marks, so its centre is a mean and needn't be a level. Weight in a distant band can pull a mark far out, and the centre too.", "The shares of the highest filled and the lowest empty state are means over any states that are degenerate with them. Those within 0.3 eV can differ, since a flatter band nearby can outweigh that state.", "These states are calculated without spin–orbit coupling, which would split Br 4p and Hg 5d.", "The remaining notes are on the crystal's structure and ground state.", "The gap of a halide in r²SCAN+rVV10 is typically 25 to 35% too narrow, by our tests.", "With spin–orbit coupling a gap in r²SCAN+rVV10 is usually too narrow, so it needn't be nearer the real one than the gap without."], "caution": "Some of these results are doubtful; see the notes after them.", "structure": {"cell": {"a": 3.767, "c": 31.182}, "sites": [["Mg", "3a", 0, 0, 0], ["Hg", "3b", 0, 0, 0.5], ["Br", "6c", 0, 0, 0.3821]], "relaxed_in": "r²SCAN+rVV10", "starting_structure": "a calculated one from the Alexandria database"}, "values": {"filled_shells": {"Hg 5d": {"electrons_per_atom": 10.0, "centre_eV": -4.77, "lower_mark_eV": -5.0, "upper_mark_eV": -4.6}, "Br 4p": {"electrons_per_atom": 5.7, "centre_eV": -3.65, "lower_mark_eV": -5.3, "upper_mark_eV": -2.6}}, "shares_within_0.3_eV_of_the_valence_band_top_percent": {"Br 4p": 3, "Hg 5d": 1, "the rest": 96}, "shares_within_0.3_eV_of_the_conduction_band_bottom_percent": {"Br 4p": 1, "the rest": 99}, "shares_of_the_highest_filled_state_percent": {"Br 4p": 3, "the rest": 97}, "shares_of_the_lowest_empty_state_percent": {"Br 4p": 1, "the rest": 99}}, "ground_state": {"method": "r²SCAN+rVV10", "program": "our DFT code", "energy_above_hull_meV_per_atom": 104, "magnetic_order": "none"}, "notes_on_the_results": {"notes": ["The rest of the states lies in shells that aren't named, such as most elements' outer s, or in no orbital, as between the atoms. At the valence-band top and conduction-band bottom it is so large that the named shells are a poor description. Most metals' empty p shells aren't projected on, so their neighbours' counts and shares take in part of that weight.", "The remaining notes are on the crystal's structure and ground state.", "The crystal's strongest bonds, judged by their lengths, formed layers before its relaxation, and now form a three-dimensional network."]}, "run_times": {"this_property": ["Our DFT code, r²SCAN+rVV10 single point with density of states (4 atoms, 8×8×8 k-mesh, 17×17×17 k-mesh for the density of states): 18 s on 16 vCPUs (Intel Xeon)."]}}